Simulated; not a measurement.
{"film": "amorphous SiO₂ of low density", "guest": "In", "method": "Plane-wave PAW DFT in our DFT code, at Γ, in fixed periodic cells with one added atom of the guest. Many starts were proposed by a learned potential, and r²SCAN found every structure here, with a cutoff of 330 eV, coarse grids and a held total spin. Energies are single points at those structures, with a free spin and the program's search for lower electronic states, in r²SCAN, r²SCAN+rVV10 and PBEsol at 570 eV, and in HSE06 and DD-PBE0 at 510 eV. (The cutoffs are smooth, and the program's warnings quote their upper ends, 10% higher.) Another method may prefer another site, spin or path than r²SCAN's. DD-PBE0 is PBE0 with 1/ε∞ of exact exchange, here 0.51. A full shell with a wide gap was tested for a magnetic state only in r²SCAN. There is no spin–orbit coupling, and no thermal or zero-point term. A cell's highest filled and lowest empty Kohn–Sham levels are given where they lie at the guest, shifted for its images, which can put them outside the gap.", "cells": "The film is modelled by 5 periodic cells, with no surface, which were chosen from 12 for a low energy and a wide gap. Each was built from chosen groups, with no dangling bond, by Wooten, Winer and Weaire's bond switching on our own rough springs, at a chosen 1.8 g/cm³, so its chemistry is assumed, and a deposited film has more defects. The learned potential PET-MAD-S 1.6 then relaxed each, with or without a brief anneal, and kept whichever of 60 or more local disturbances lowered it, and r²SCAN+rVV10 relaxed it to zero stress. This record uses 2 of them.", "check_against_measurements": "We found no measured energy of solution or charge level to check these against. Ten ions' bonds in silica, two silicate glasses and As₂Se₃ were a mean of 3.7% from those in X-ray absorption, and mostly too long, which missed our mark of 3%. The measured ions have compensating charges nearby, which these lack, and six are in a glass of another composition.", "known_errors": "Cells scatter by a median 0.14 eV, and in 10 trials another seed's first search moved the stablest energy by a mean of 0.15 eV (each about 6% of a typical one), and at worst by 0.65 eV. In cells four times as large, 9 energies at charge +1 moved by a mean of 0.02 eV (about 1%), 16 at +2 by 0.10 eV (2%), and 10 at higher charges by 0.25 eV (5%), and at worst by 0.53 eV. About a tenth of charged sites have a potential that is centred away from the guest, and can be further off. VASP's r²SCAN, at the same structures, differed from 21 energies of solution by a mean of 0.04 eV (1.5%). A search twice as hard found a site over 0.1 eV lower for 16 of 81 charges, and ended that much higher for 3. Real films have rarer and deeper sites, and other defects, than a few small cells do, and their density may differ.", "film_alone": {"atoms_in_a_cell": {"Si": 36, "O": 72}, "density_g_per_cm3": 1.97, "r²SCAN_permittivity_at_Γ_as_a_median_of_three_cells": {"static": 3.31, "optical": 1.98}, "gap_at_Γ_eV": {"r²SCAN": 6.48, "r²SCAN+rVV10": 6.36, "PBEsol": 5.73, "HSE06": 7.53, "DD-PBE0": 10.99}}, "definitions": "An energy of solution is that of moving one atom from its own crystal (tetragonal In, relaxed in each semilocal method on a dense mesh), or from the vacuum, to the lowest site found in a cell. Any electrons go to or from the middle of that method's gap. A real contact sets another Fermi level, and each eV higher adds the charge × 1 eV, so a negative energy needn't mean that the metal dissolves. A charge is the whole cell's, and needn't be the guest's oxidation state. Its images are corrected by Kumagai and Oba's scheme. Charges from 0 to +2 were tried. A learned potential relaxed over 100 starts in a cell, in its voids and its bonds, and at each charge r²SCAN relaxed the lowest few and some others. The guest replaces no atom, so a slow reaction with the film could end lower. A charge has values only if r²SCAN leaves no loose electron, hole or spin in the film in at least half of the cells, though the film's own bonds may take up or give a pair of electrons. A level under 0 or over the gap lies in a band. Two of the film's atoms count as bonded up to 0.33 Å over their covalent radii's sum, unless both are Si, Ge, B or P and they share two or more N, O or C neighbours. A bond is listed as broken or made only if their distance also changes by over 0.5 Å, and a metal's contacts with metals, Si or Ge aren't listed.", "stablest_charge_at_mid-gap": {"r²SCAN": "+1", "r²SCAN+rVV10": "+1", "PBEsol": "+1", "HSE06": "+1", "DD-PBE0": "+1"}, "its_mean_energy_of_solution_eV": {"from_its_crystal": {"r²SCAN": 0.5, "r²SCAN+rVV10": 0.44, "PBEsol": 0.66}, "from_the_free_atom": {"r²SCAN": -1.9, "r²SCAN+rVV10": -2.21, "PBEsol": -2.06, "HSE06": -2.09, "DD-PBE0": -2.46}}, "references'_moments_μB": {"the_free_atom": 1.0}, "mean_charge_levels_over_the_valence_edge_eV": {"r²SCAN": {"+2/+1": -0.35, "+1/0": 4.84}, "r²SCAN+rVV10": {"+2/+1": -0.26, "+1/0": 4.79}, "PBEsol": {"+2/+1": -0.65, "+1/0": 4.64}, "HSE06": {"+2/+1": 0.19, "+1/0": 5.79}, "DD-PBE0": {"+2/+1": 2.47, "+1/0": 7.92}}, "methods_agree_on": {"the_stablest_charge": true, "the_sign_from_its_crystal": true, "the_sign_from_the_free_atom": true}, "by_charge": {"0": {"mean_from_its_crystal_eV": {"r²SCAN": 2.1, "r²SCAN+rVV10": 2.05, "PBEsol": 2.44}, "mean_from_the_free_atom_eV": {"r²SCAN": -0.3, "r²SCAN+rVV10": -0.6, "PBEsol": -0.29, "HSE06": -0.07, "DD-PBE0": -0.03}, "r²SCAN_lowest_sites": {"cell 1": {"from_its_crystal_eV": 2.09, "film's_bonds_changed": "none", "neighbours_Å": "none (the nearest is O at 3.05)", "guest's_Bader_charge_e": 0.15, "cell's_moment_μB": 1.0, "guest's_Hirshfeld_moment_μB": 0.7, "highest_filled_level": {"over_the_film's_valence_edge_eV": 5.48, "share_on_the_guest": 0.67}, "lowest_empty_level": {"over_the_film's_valence_edge_eV": 6.26, "share_on_the_guest": 0.59}, "atoms_within_3.6_Å_of_the_guest_xyz": "O 3.05 -0.04 -0.17; O -2.02 -1.07 2.45; O 1.55 -2.80 1.47"}, "cell 2": {"from_its_crystal_eV": 2.11, "film's_bonds_changed": "none", "neighbours_Å": "none (the nearest is O at 3.21)", "guest's_Bader_charge_e": 0.15, "cell's_moment_μB": 1.0, "guest's_Hirshfeld_moment_μB": 0.73, "highest_filled_level": {"over_the_film's_valence_edge_eV": 5.43, "share_on_the_guest": 0.69}, "lowest_empty_level": {"over_the_film's_valence_edge_eV": 6.31, "share_on_the_guest": 0.65}, "atoms_within_3.6_Å_of_the_guest_xyz": "O -2.15 2.23 -0.83; O 2.40 2.16 0.28; O -3.26 -0.24 -0.36"}}}, "+1": {"mean_from_its_crystal_eV": {"r²SCAN": 0.5, "r²SCAN+rVV10": 0.44, "PBEsol": 0.66}, "mean_from_the_free_atom_eV": {"r²SCAN": -1.9, "r²SCAN+rVV10": -2.21, "PBEsol": -2.06, "HSE06": -2.09, "DD-PBE0": -2.46}, "r²SCAN_lowest_sites": {"cell 1": {"from_its_crystal_eV": 0.47, "charge_correction_in_that_eV": 0.49, "film's_bonds_changed": "none", "neighbours_Å": "none (the nearest is O at 2.73)", "guest's_Bader_charge_e": 0.92, "cell's_moment_μB": 0, "lowest_empty_level": {"over_the_film's_valence_edge_eV": 4.55, "share_on_the_guest": 0.72}, "atoms_within_3.6_Å_of_the_guest_xyz": "O 1.59 -2.16 0.48; O 1.17 -1.61 -1.96; O 1.35 0.81 -2.40; O -2.03 -1.62 1.32; Si 1.95 -2.67 -1.02; O -2.12 -2.55 -1.03; Si 1.80 -0.60 -3.06"}, "cell 2": {"from_its_crystal_eV": 0.54, "charge_correction_in_that_eV": 0.47, "film's_bonds_changed": "none", "neighbours_Å": "none (the nearest is O at 2.74)", "guest's_Bader_charge_e": 0.93, "cell's_moment_μB": 0, "lowest_empty_level": {"over_the_film's_valence_edge_eV": 4.51, "share_on_the_guest": 0.69}, "atoms_within_3.6_Å_of_the_guest_xyz": "O -1.00 2.51 -0.44; O -2.34 1.02 1.10; O 2.60 1.33 -0.24; O 2.17 0.95 2.23; O -0.90 -2.58 -1.89; O 1.69 -2.75 -1.21; Si -2.41 2.50 0.37; Si 3.32 0.75 1.10"}}}, "+2": {"mean_from_its_crystal_eV": {"r²SCAN": 4.09, "r²SCAN+rVV10": 3.88, "PBEsol": 4.18}, "mean_from_the_free_atom_eV": {"r²SCAN": 1.7, "r²SCAN+rVV10": 1.23, "PBEsol": 1.45, "HSE06": 1.48, "DD-PBE0": 0.56}, "r²SCAN_lowest_sites": {"cell 1": {"from_its_crystal_eV": 4.1, "charge_correction_in_that_eV": 1.73, "film's_bonds_changed": "none", "neighbours_Å": "O 2.25, O 2.36, O 2.38, O 2.57, O 2.62", "guest's_Bader_charge_e": 1.48, "cell's_moment_μB": 1.0, "guest's_Hirshfeld_moment_μB": 0.58, "highest_filled_level": {"over_the_film's_valence_edge_eV": -0.91, "share_on_the_guest": 0.52}, "lowest_empty_level": {"over_the_film's_valence_edge_eV": 0.26, "share_on_the_guest": 0.54}, "atoms_within_3.6_Å_of_the_guest_xyz": "O -0.92 -1.86 -0.85; O 1.78 -1.54 0.22; O 1.06 0.34 2.11; O 1.03 1.18 -2.03; O -1.44 0.07 2.19; O 0.88 -1.28 -2.58; Si -0.25 0.88 2.98; O -1.55 1.27 -2.41; O 3.14 0.64 0.58; Si 1.90 -0.06 -2.67; Si -1.34 -2.98 0.33; Si -0.19 -2.41 -2.27; Si 3.22 -0.79 -0.18; Si -0.20 2.13 -2.66; Si 2.57 1.08 2.02; O 0.05 -3.26 1.14; O -2.37 -2.19 1.26"}, "cell 2": {"from_its_crystal_eV": 4.09, "charge_correction_in_that_eV": 1.75, "film's_bonds_changed": "none", "neighbours_Å": "O 2.26, O 2.27, O 2.39, O 2.43", "guest's_Bader_charge_e": 1.49, "cell's_moment_μB": 1.0, "guest's_Hirshfeld_moment_μB": 0.61, "highest_filled_level": {"over_the_film's_valence_edge_eV": -1.08, "share_on_the_guest": 0.54}, "lowest_empty_level": {"over_the_film's_valence_edge_eV": 0.22, "share_on_the_guest": 0.56}, "atoms_within_3.6_Å_of_the_guest_xyz": "O 0.61 2.18 -0.04; O 1.37 -1.07 -1.47; O -1.78 -0.27 -1.57; O 2.34 -0.10 0.66; O -1.86 1.83 0.64; Si 2.82 -1.02 -0.66; O -2.99 -0.49 0.71; Si -0.72 2.98 0.66; Si -2.88 -1.19 -0.71; O -2.09 -2.58 -0.47; Si -2.87 0.86 1.56; Si 0.97 -1.76 -2.96"}}}}, "run_times": ["the guest's starting places, by geometry alone, 2 runs: 23 s each on 4 vCPUs (Intel Xeon).", "relaxations with a learned potential, and not DFT, 12 runs (109 atoms): 3 to 39 s each on one shared H100.", "relaxations at each charge, in r²SCAN at the searches' cutoff, in our DFT code, 2 runs (109 atoms): 2,488 to 4,043 s each on 8 vCPUs (Intel Xeon).", "single points in r²SCAN, then r²SCAN+rVV10, then PBEsol, with the search for lower states, in our DFT code, 8 runs (108 to 109 atoms): 68 to 429 s each on 8 vCPUs (AMD EPYC, Intel Xeon).", "single points in HSE06, then DD-PBE0, with the search for lower states, in our DFT code, 2 runs (108 atoms): 13 to 14 s each on one H200.", "single points in HSE06, then DD-PBE0, with the search for lower states, in our DFT code, 6 runs (109 atoms): 23 to 40 s each on one H100.", "relaxations of the film with the guest taken out, in r²SCAN at the searches' cutoff, in our DFT code, 2 runs (108 atoms): 106 to 184 s each on 4 vCPUs (AMD EPYC 9755, Intel Xeon).", "the free atom in r²SCAN, in our DFT code (1 atoms): 252 s on 8 vCPUs (AMD EPYC).", "the free atom in r²SCAN+rVV10, in our DFT code (1 atoms): 210 s on 8 vCPUs (AMD EPYC).", "the free atom in PBEsol, in our DFT code (1 atoms): 164 s on 8 vCPUs (AMD EPYC).", "the free atom in HSE06, in our DFT code (1 atoms): 143 s on 8 vCPUs (AMD EPYC).", "the free atom in DD-PBE0, in our DFT code (1 atoms): 604 s on 8 vCPUs (Intel Xeon).", "the guest's own crystal, relaxed in r²SCAN, in our DFT code (1 atoms): 46 s on 8 vCPUs (AMD EPYC).", "the guest's own crystal, relaxed in r²SCAN+rVV10, in our DFT code (1 atoms): 32 s on 8 vCPUs (AMD EPYC).", "the guest's own crystal, relaxed in PBEsol, in our DFT code (1 atoms): 26 s on 8 vCPUs (AMD EPYC)."]}